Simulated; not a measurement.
{"formula": "BaAgAuSnSe4", "space_group": "C2", "property": "Pockels effect", "method": {"name": "r²SCAN perturbation theory for χ⁽²⁾, the Raman tensors and the Born charges, and r²SCAN+rVV10 finite displacements for the vibrations at Γ, in a clamped cell at 0 K and at low optical frequency", "program": "The DFT code, with our own scripts for combining those by Veithen, Gonze and Ghosez's formula", "known_error": "The error of these figures isn't known, since our tests against measurement counted no such run."}, "notes": ["Where a cation has a lone pair, as Pb, Bi and Sn can, r²SCAN can greatly overstate the polar distortion, as it did in PbTiO₃ and Sn₂P₂S₆.", "The values leave out spin–orbit coupling.", "The remaining notes are on the crystal's structure and ground state.", "r²SCAN+rVV10 puts Cu's and Ag's filled d levels too high, so such a compound's gap is typically 0.6 to 1.1 eV too narrow, and can close."], "caution": "Some of these results are doubtful; see the notes after them.", "structure": {"cell": {"a": 10.157, "b": 8.412, "c": 7.007, "beta": 130.7}, "sites": [["Ag", "2a", 0, 0, 0], ["Ba", "2b", 0, 0.3293, 0.5], ["Au", "2a", 0, 0.6582, 0], ["Sn", "2b", 0, 0.8307, 0.5], ["Se", "4c", 0.189, 0.6562, 0.896], ["Se", "4c", 0.1906, 0.0087, 0.4785]], "relaxed_in": "r²SCAN+rVV10", "starting_structure": "a calculated one from the Open Quantum Materials Database"}, "values": {"largest_r_pm_per_V": null, "largest_n3r_pm_per_V": null, "largest_n3r_over_the_permittivity_along_the_field_pm_per_V": null}, "ground_state": {"method": "r²SCAN+rVV10", "program": "dft", "energy_above_hull_meV_per_atom": 13, "magnetic_order": "none"}, "notes_on_the_results": {"notes": ["This run failed a check, so its figures are only in these notes, as calculated, and aren't given as values. In r²SCAN+rVV10 the least direct gap is only 0.57 eV, under our limit of 0.7 eV, below which a response of third order depends strongly on the gap, and may not be converged.", "The electrons' response keeps r²SCAN's own gap, which is about 0.5 eV on its k-mesh, though a mesh can miss the band edges. The cell is clamped, as above its acoustic resonances, so the part that a piezoelectric strain adds is left out.", "r in pm/V, with its electrons' and its ions' parts in brackets, and x along a, y along b and z normal to both: r₄₃ = +7.68 (+4.67, +3.01), r₃₂ = +5.14 (+3.72, +1.42), r₆₁ = −4.93 (−0.57, −4.35), r₂₂ = +2.87 (+2.18, +0.69), r₄₁ = −1.95 (−0.67, −1.27), r₁₂ = −1.51 (−0.49, −1.02), and the other independent entries are smaller.", "The largest coefficient for any polarisation of the light and direction of the field is 8.96 pm/V, for light polarised at θ = 44° from z and φ = 82° from x, and a field at θ = 32° from z and φ = 123° from x. The clamped permittivity along that field is 12.8.", "Of that coefficient, taken as positive, the electrons give +5.40 pm/V and the ions +3.56. The ions' largest parts come from the vibrations at 42 cm⁻¹ (+1.42 pm/V, with its kinetic energy 68% on Ag and 20% on Au), 94 cm⁻¹ (+0.73 pm/V, with 47% on Se and 36% on Sn) and 58 cm⁻¹ (+0.59 pm/V, with 33% on Au, 26% on Se, 20% on Sn and 14% on Ba).", "The electrons' refractive index n at low frequency is 2.521 for light polarised along b; 2.707 at θ = 48° from z and φ = 0° from x; 2.903 at θ = 42° from z and φ = 180° from x (x lies along a, and z is normal to a and b). A field E changes the refractive index n by −n³rE/2.", "The product n³r reaches 171 pm/V, for light polarised at θ = 37° from z and φ = 92° from x, and a field at θ = 32° from z and φ = 112° from x. There n is 2.699 and r is 8.72 pm/V, of which the electrons give +5.48 pm/V and the ions +3.23. The ions' largest parts come from the vibrations at 42 cm⁻¹ (+0.91 pm/V, with its kinetic energy 68% on Ag and 20% on Au) and 58 cm⁻¹ (+0.65 pm/V, with 33% on Au, 26% on Se, 20% on Sn and 14% on Ba).", "The ratio of n³r to the clamped permittivity along the field reaches 14.2 pm/V, for light polarised at θ = 34° from z and φ = 93° from x, and a field at θ = 52° from z and φ = 104° from x. There n is 2.717, the clamped permittivity is 11.4, and r is 8.08 pm/V, of which the electrons give +5.26 pm/V and the ions +2.82. The ions' largest parts come from the vibrations at 42 cm⁻¹ (+0.77 pm/V, with its kinetic energy 68% on Ag and 20% on Au) and 139 cm⁻¹ (+0.72 pm/V, with 98% on Se)."]}, "run_times": {"this_property": ["r²SCAN DFPT Raman tensors and χ⁽²⁾ with their ground state (8 atoms, 4×4×4 k-mesh, 294-point k-mesh for the density and further k-points of its own for the field's response): 6.2 min on 16 vCPUs (AMD EPYC).", "r²SCAN+rVV10 finite-difference Γ-point phonons with their ground state (8 atoms, 180 k-points): 3.0 min on 16 vCPUs (AMD EPYC).", "r²SCAN DFPT permittivity and Born charges with their ground state (8 atoms, 180 k-points, further k-points of its own for the field's response): 2.0 min on 16 vCPUs (AMD EPYC).", "Together these used 3.0 vCPU-hours."]}}